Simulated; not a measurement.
{"film": "amorphous In–W oxide (In:W = 14:1)", "defect": "one added H", "series": "Added H atoms in amorphous In–W oxide (In:W = 14:1), from site to site", "method": "Plane-wave PAW DFT in our DFT code, at the one k-point (¼, ¼, ¼) and at the film's own fixed lattice. r²SCAN found the structures, with the middle of a smooth cutoff at 330 eV in the searches and then at 540 eV. HSE06, DD-PBE0 and HISS are single points at those structures, at 510 eV. DD-PBE0 has 1/ε∞ = 0.24 of exact exchange, by the film's calculated ε∞, and HISS is a double range-separated hybrid. An even number of electrons was relaxed without spin, and then tested for a lower magnetic state in r²SCAN, but in the hybrids' single points only at saddles with a narrow gap, and where W has about a fifth or more of r²SCAN's highest filled level. \"HSE06, relaxed\" is no single point, but has each structure converged again in HSE06. At each charge DFT relaxed starting structures about the site, and for a full shell that stayed there a learned potential proposed more. The lowest form at the site was taken, which needn't be the lowest in the cell. Where hops were searched, it then settled, step by step, into any lower minimum that it reaches with its electrons kept, either over less than 0.2 eV or, if that minimum is no hop away, by a way no higher than its lowest hop. Values are for the settled form unless they say otherwise. No search was made for single electrons on one or two W ions, which r²SCAN may not hold. H was searched throughout one sphere, of radius 3.5 Å about an O, so its forms lie at different places. At +1 it's a hydroxyl. At −1 it was searched as H⁻ on metal, and separately as a hydroxyl beside two electrons that metals trap within 4.2 Å of the H, and a level takes the lower of those in each method unless it says otherwise. That second search mostly began by drawing two metals together as the O between them made way, or by making room for a lone pair on any Sn, Sb or Ge. It had no learned potential, hops or settling, so how fast its form arises is unknown, and charge 0 wasn't started from it. A formation energy has the Fermi level at the conduction edge, counts O from ½O₂ and H from ½H₂ at rest, and has Kumagai and Oba's correction for a charge's images. A level (q/q′) is the Fermi level at which those charges tie. Levels are counted from the same method's conduction edge in the perfect cell, with its atoms at rest, so a negative one is in the gap and a positive one in the band. That edge is at Γ, from a 2×2×2 mesh. Electrons that spread over more than a quarter of the atoms are the band's, and give no value. Atoms' shares and charges, lengths and harmonic wavenumbers are r²SCAN's. A free energy adds the ideal gas and three modes for each atom that comes or goes, and no other change in the film's vibrations or edges. To see whether the glass itself had relaxed, each full shell's form was undone, with any missing O put back in the best of up to 25 holes. A form one hop away wasn't, and may include such a gain. It's the end of one of the lowest few hops, and others may end lower. A metal counts as bonded to O and to H within 2.65 and 2.45 Å for In and 2.55 and 2.25 Å for W. A bond to O is broken or made if it passes that by 0.15 Å on both sides. Coordinates are in Å from the O, the vacant site, the H or the middle of two H.", "film's_making": "The film is modelled by 6 cubic and periodic cells of 156 atoms, with no surface and no hydrogen of their own. They're fully oxidised (In at +3, W at +6), so no cation dopes them, and they have no carriers. A learned potential cooled each from a melt, at 30 K/ps from 1,900 to 700 K, at no pressure. Its cations began mixed at random, and cells so small can't show whether they would separate. 1 more of this film's cells was dropped for beginning to crystallise. r²SCAN relaxed the cells to zero pressure, though a cube keeps a shear stress, mostly of 1 to 2 GPa, and aged them: it put a vacancy (neutral, and +2) or a proton at each O, or a hydride beside each metal atom, relaxed, undid that and relaxed again, and kept forms that were over 0.04 eV lower with no O–O or metal–metal bond. A wider search can still find lower ones. A sputtered or ALD film isn't made so, and its structure may differ.", "known_errors": "A random sample of defects was repeated, across some tens of amorphous oxides of In or Sn with various other cations. At the same structures, 34 r²SCAN levels differed in VASP by 0.03 eV, and 70 formation energies by 0.05 (root mean squares; 2 and 4% of the gap). From each method's conduction edge, 136 levels lay on average 0.53 eV higher in r²SCAN than in the RPA with G₀W₀'s edge, and 0.38 higher in HSE06 (20 and 14% of G₀W₀'s gap). DD-PBE0's and HISS's differed from the RPA's by 2 and 4% of it (root mean squares), though their gaps are 19 and 23% wider. None of those was a one-electron level, or that of a hydroxyl's own search. At 16 sites in ten oxides with other cations than In, Ga and Zn, about 50% more starts were added to r²SCAN's search for a hydroxyl at −1. Fourteen kept their energy within 0.05 eV. One came out 0.09 eV higher, and one 0.74 lower, which lowers its level by about a third of r²SCAN's gap. The following tests are of the same methods in amorphous In–Ga–Zn oxides. At 34 sites r²SCAN's search was repeated with twice the effort and another seed. Of their 60 forms, 49 kept their energy within 0.05 eV. Seven came out lower, by up to 0.4 eV (about 30% of r²SCAN's gap), and four higher, by up to 0.75. Forms in five compositions were relaxed again in cells eight times as large, in r²SCAN at the lower cutoff and with no new search. Some bare vacancies then gave their electrons to the band, and fell by 0.4 to 1.5 eV (30% of r²SCAN's gap or more), so the small cell can hold forms that a film wouldn't. They were all three neutral ones whose filled level lay within 0.3 eV of the conduction edge, three of 13 from there to 0.7, and seven of nine at +1 within 0.6, but none of 13 deeper forms. With electrons kept at the defect, 39 levels moved by 0.05 eV (root mean square; 4% of that gap), and 81 formation energies by 0.06, but 20 others, in which more than five atoms move over 0.5 Å, by 0.18 (15%). Those tests were made before the hydroxyl was searched at −1. With about twice the starts its energy stayed within 0.05 eV at 17 of 24 sites, fell at six, by up to 0.3 eV (about 25% of r²SCAN's gap), and rose at one, by 0.4. A site then also starts from the whole cell's other minima, which lowered about one in eight, by a median of 0.3 eV and up to 1.2. Others may be missed by as much. In cells eight times as large, 20 forms with two electrons trapped beside one H were relaxed again too. Five of the nine whose filled level lay over r²SCAN's conduction edge or within 0.3 eV of it gave them to the band, but none of 11 deeper ones. With their electrons kept, their levels moved by 0.05 eV (root mean square; 3% of r²SCAN's gap). With the hydroxyl, 13 r²SCAN levels differed in VASP by 0.02 eV (2% of the gap), and 11 lay on average 0.57 eV over the RPA's, HSE06's 0.36 over, DD-PBE0's 0.04 under and HISS's 0.06 over (19, 12, 1 and 2% of G₀W₀'s gap). The correction for images puts its whole charge at the H, which by a model of two point charges lowers its level by about 0.02 eV.", "lab_check": "Nothing that this method gives for defects in this film has been checked against measurements. Against six measured amorphous oxides with Sn or Mg, HSE06's gaps were on average 31% too narrow, and HISS's and DD-PBE0's 12 and 15% off (root mean squares). What follows is of the same method in oxides of In, Ga and Zn alone. We found no measured thermodynamic level or formation energy of this defect in an amorphous film, so those and their trends with composition are unchecked. r²SCAN and HSE06 make H a shallow donor in crystalline ZnO, In₂O₃ and β-Ga₂O₃, as H or muonium is observed to be, while DD-PBE0 and HISS put its (+1/−1) level 0.3 eV under β-Ga₂O₃'s conduction edge. In dense amorphous InGaZnO₄ each method makes the lowest H⁺ stabler than the lowest H⁻ up to the conduction edge, in all eight cells, and in HSE06 no neutral atom was stable at any of 58 sites, as measured carriers and muons imply. A hydroxyl beside two trapped electrons, which was searched after that check, is stabler than the cell's lowest H⁺ at the edge in one of them in DD-PBE0 and HISS, and in none in r²SCAN or HSE06. With no bar set, H⁻'s filled level there (at the 50 or so sites where it stood out from the valence band) was on average 27% shallower in HSE06 than a measured state that grows with H but may be OH's, and 3 to 6% deeper in HISS and DD-PBE0. Five of hydrogen's harmonic wavenumbers in crystalline ZnO and In₂O₃ were 5.3% from measured ones in r²SCAN (root mean square, with the stretches' anharmonicity taken out), which just misses our bar of 5%. HSE06's gap of amorphous InGaZnO₄ is 21% under measured ones, and DD-PBE0's and HISS's are 8 to 9% over.", "cell": {"atoms": "In56 W4 O96", "side_Å": 12.8, "film's_density_g/cm³": 7.04}, "site": "cell 3, site 106, an O that was chosen at random, apart from its cell's others", "cell's_gap_eV": {"r²SCAN": 1.26, "HSE06": 2.24, "DD-PBE0": 2.84, "HISS": 3.19, "HSE06, relaxed": 2.32}, "calculated_static_permittivity_in_the_correction": 18.3, "charges": [{"charge": "+1", "starting_structures": "50, of which 14 went to another place or bonding", "hydrogen_is": "a hydroxyl", "hydrogen": [{"nearest_O_Å": 1.007, "next_O_Å": 1.64, "between_those_O_Å": 2.57, "nearest_O's_metals": "In at 2.11 Å (4 O), In at 2.20 Å (5 O), In at 2.25 Å (6 O)", "Bader_charge_e": 0.62}], "from_the_chosen_site_Å": 1.53, "film's_change": {"furthest_move": "In by 1.07 Å", "move_over_0.5_Å": "4 In and 5 O", "bonds_broken": "5 In–O", "bonds_made": "7 In–O"}, "atoms_within_3.5_Å_xyz": "H 0.00 0.00 0.00; O 0.96 0.27 0.13; O -1.58 0.36 -0.27; O -0.14 -2.22 -0.54; In 0.45 2.21 -0.51; In 1.91 -1.69 -0.16; In 1.22 0.39 2.36; O -0.20 2.29 1.45; O 0.36 -0.13 -2.75; In -2.09 1.18 1.63; In -2.41 -1.59 -0.41; In -1.60 0.73 -2.41; O -0.82 -0.13 2.95; O 1.92 -1.58 1.97; O -0.76 2.67 -2.13", "H's_wavenumbers_cm⁻¹": [2936, 1197, 1037], "formation_energy_eV": {"r²SCAN": -1.0, "HSE06": -0.93, "DD-PBE0": -0.65, "HISS": -0.58, "HSE06, relaxed": -0.86}, "of_which_the_images'_correction_in_r²SCAN_eV": 0.04}, {"charge": "0", "searched_without": "any start from the hydroxyl beside trapped electrons, which with one electron may be a form too, and the lowest", "starting_structures": "2, of which 1 trapped their charge elsewhere in the film and 1 gave electrons to the conduction band", "no_form": "r²SCAN found none here, and the hybrids weren't tried."}, {"charge": "−1", "searched_as": "H⁻ on metal", "starting_structures": "45, of which 8 went to another place or bonding and 17 gave electrons to the conduction band", "hydrogen_is": "H on metal", "hydrogen": [{"nearest_O_Å": 2.224, "its_metals": "In at 1.72 Å (5 O)", "Bader_charge_e": -0.36}], "from_the_chosen_site_Å": 3.08, "film's_change": {"furthest_move": "O by 1.04 Å", "move_over_0.5_Å": "5 O", "bonds_broken": "3 In–O", "bonds_made": "9 In–O"}, "atoms_within_3.5_Å_xyz": "H 0.00 0.00 0.00; In -0.75 0.11 -1.54; O -1.34 0.87 1.54; In 2.07 -1.59 -0.17; O 1.24 -1.12 -2.04; O 1.48 -1.34 1.84; O 1.49 1.96 1.53; In 2.11 2.03 -0.50; In -0.51 -2.19 1.97; O 0.22 -2.99 0.05; W -0.46 2.27 1.95; O 3.03 0.18 -0.25; O 1.01 1.81 -2.24; O -2.03 1.86 -1.46; O -1.67 -1.81 -2.05; O -0.27 3.34 0.35", "H's_wavenumbers_cm⁻¹": [1774, 779, 406], "highest_filled_Kohn–Sham_level_with_over_8%_on_H,_where_near_or_over_the_valence_edge_eV": {"r²SCAN": -1.35, "HSE06": -2.18, "DD-PBE0": -2.78, "HISS": -2.99, "HSE06, relaxed": -2.24}, "formation_energy_eV": {"r²SCAN": 1.31, "HSE06": 1.31, "DD-PBE0": 1.02, "HISS": 1.02, "HSE06, relaxed": 1.25}, "of_which_the_images'_correction_in_r²SCAN_eV": 0.06, "to_add_for_a_free_energy_eV": {"for its H, against 0.05 bar of H₂": {"100 °C": 0.29}}}, {"charge": "−1", "searched_as": "a hydroxyl beside two trapped electrons", "starting_structures": "93, of which 67 gave electrons to the conduction band, 14 went to another place or bonding and 2 trapped their charge elsewhere in the film", "hydrogen_is": "a hydroxyl", "hydrogen": [{"nearest_O_Å": 1.0, "next_O_Å": 1.66, "between_those_O_Å": 2.64, "nearest_O's_metals": "In at 2.10 Å (5 O), In at 2.11 Å (6 O)", "Bader_charge_e": 0.62}], "trapped_electrons": {"of_the_highest_filled_level": "In with 3 O has 28% (and gains 0.88 e), In with 5 O has 10% (and gains 0.29 e)", "closest_of_those_metals": "In–In at 2.90 Å, against 3.71 in the perfect film"}, "from_the_chosen_site_Å": 1.74, "film's_change": {"furthest_move": "O by 2.53 Å", "move_over_0.5_Å": "4 O and 1 In", "bonds_broken": "5 In–O", "bonds_made": "7 In–O and 1 W–O"}, "atoms_within_3.5_Å_xyz": "H 0.00 0.00 0.00; O 0.97 -0.04 0.22; O -1.61 0.36 -0.18; O -0.42 -2.34 -0.53; In 0.96 0.39 2.29; O -0.29 2.09 1.39; In 1.68 -1.85 -0.59; O 0.36 -0.34 -2.75; In -1.53 0.75 -2.27; In -2.49 -1.51 -0.24; In 0.49 2.90 -0.39; In -2.31 1.21 1.63; O -1.07 -0.10 2.97", "H's_wavenumbers_cm⁻¹": [3023, 1175, 1012], "trapped_electrons'_Kohn–Sham_level_eV": {"r²SCAN": -0.39, "HSE06": -0.9, "DD-PBE0": -1.5, "HISS": -1.42, "HSE06, relaxed": -0.99}, "formation_energy_eV": {"r²SCAN": 0.85, "HSE06": 0.66, "DD-PBE0": 0.38, "HISS": 0.41, "HSE06, relaxed": 0.62}, "of_which_the_images'_correction_in_r²SCAN_eV": 0.07, "relaxed_at_+1,_in_r²SCAN_at_the_lower_cutoff": {"over_the_form_given_at_+1_eV": 1.91, "film's_furthest_atom_from_its_first_place_Å": 2.38}}], "level_(+1/−1)_from_the_conduction_edge_eV": {"r²SCAN": 0.93, "HSE06": 0.79, "DD-PBE0": 0.51, "HISS": 0.5, "HSE06, relaxed": 0.74}, "that_level_with_each_form_at_−1_eV": {"searched as H⁻ on metal": {"r²SCAN": 1.16, "HSE06": 1.12, "DD-PBE0": 0.83, "HISS": 0.8, "HSE06, relaxed": 1.06}, "searched as a hydroxyl beside two trapped electrons": {"r²SCAN": 0.93, "HSE06": 0.79, "DD-PBE0": 0.51, "HISS": 0.5, "HSE06, relaxed": 0.74}}, "stable_charge_at_the_conduction_edge,_before_any_hop": {"r²SCAN": "+1", "HSE06": "+1", "DD-PBE0": "+1", "HISS": "+1", "HSE06, relaxed": "+1"}, "those_methods_agree_on_it": true, "notes": ["In the second form at −1, the film doesn't go back once the defect is undone, but in r²SCAN stays 1.53 eV over where it began."], "note_on_the_runs": "A run of rough relaxations has up to four, with the time of all and the steps of the longest.", "run_times": ["rough r²SCAN relaxations of a search, in our DFT code, 57 runs (156 to 157 atoms): 58 to 2,679 s each on 4 vCPUs (AMD EPYC, Intel Xeon).", "relaxations with a learned potential, and not DFT, 2 runs (157 atoms): 7 s each on one shared H100.", "r²SCAN relaxation and single point, in our DFT code, 7 runs (156 to 157 atoms): 259 to 763 s each on 8 vCPUs (AMD EPYC, Intel Xeon).", "single points in HSE06, DD-PBE0, HISS, with the search for lower states, in our DFT code, 4 runs (156 to 157 atoms): 43 to 57 s each on one H100.", "HSE06 relaxation and single point, in our DFT code, 4 runs (156 to 157 atoms): 25 to 29 s each on one H100.", "r²SCAN force constants by finite differences, in our DFT code, 3 runs (157 atoms): 312 to 669 s each on 8 vCPUs (AMD EPYC, Intel Xeon).", "the molecule H₂ in each method, in our DFT code (2 atoms): 312 s on 8 vCPUs (Intel Xeon).", "single points in r²SCAN, HSE06, DD-PBE0, HISS, with the search for lower states, in our DFT code (156 atoms): 138 s on one H100.", "single points in HSE06, with the search for lower states, in our DFT code (156 atoms): 37 s on one H100."]}